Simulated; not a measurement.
{"formula": "Cu2ZnSiSe2S2", "space_group": "C2", "property": "point defect", "of": {"defect": "S on Se's site"}, "method": {"name": "r²SCAN supercell at one k-point, searched from several starting structures in PBEsol, corrected for its size, and set against HSE06's band edges", "program": "VASP 6.6.1, with our DFT code for the band edges and the permittivity, and pydefect 0.10.1 for the correction"}, "notes": ["Charges from +2 to −2 were calculated, in a supercell of 48 atoms whose images lie 10.1 Å apart. There, at one mean-value k-point, away from Γ, VASP relaxed 16 defect structures with PBEsol, and then, with r²SCAN, the best at each charge that the defect held. A relaxation stops, often at its first step in the second functional, once it is predicted to gain under 4 meV more in the first or 8 meV in the second, and that gain is counted. One that runs out of steps may have up to 50 meV left. The size correction (after Kumagai and Oba) uses a static permittivity of 9.2 to 10.2 by axis.", "An electron that might trap itself beside it wasn't sought. Only the nearest neighbours are listed, so longer bonds may be left out.", "The remaining notes are on the crystal's structure and ground state.", "r²SCAN puts Cu's and Ag's filled d levels too high, so such a compound's gap is typically 0.6 to 1.1 eV too narrow, and can close."], "values": {"host_band_gap_eV": 2.06, "stable_charges": [0], "transition_levels": [], "formation_energy_with_fermi_level_at_valence_band_top_eV": {"0": 0.03}, "formation_energy_with_fermi_level_in_mid_gap_eV": 0.03, "growth_for_these_energies": {"favours_the_defect": "most", "chemical_potentials_from_elements_at_0_K_eV": {"S": -1.0, "Se": -0.62}, "in_equilibrium_with": ["the phases into which the crystal would decompose, in its place", "solid Cu₄Si from our own calculations", "solid ZnSe from the Materials Project", "solid Cu₃SiSe₄ from OQMD", "solid Cu₂ZnSiS₄ from the Materials Project", "solid SiSe₂ (structure by analogy)"]}}, "structure": {"cell": {"a": 12.006, "b": 5.363, "c": 5.373, "beta": 116.04}, "sites": [["Cu", "4c", 0.2502, 0, 0.2811], ["Zn", "2a", 0, 0.4911, 0], ["Si", "2b", 0, 0.0148, 0.5], ["Se", "4c", 0.1277, 0.7682, 0.8631], ["S", "4c", 0.1204, 0.2381, 0.3859]], "relaxed_in": "r²SCAN", "starting_structure": "a calculated one from the Open Quantum Materials Database"}, "ground_state": {"method": "r²SCAN", "program": "our DFT code", "energy_above_hull_meV_per_atom": 10, "magnetic_order": "none"}, "notes_on_the_results": {"notes": ["Aligned by the mean electrostatic potential, HSE06's valence-band top lies 0.66 eV below r²SCAN's, and its conduction-band bottom 0.15 eV above r²SCAN's, whose gap is 1.25 eV with the supercell's settings. Unless it is said below, a deep level stays put while those edges move, so its depth changes by that edge's shift.", "The defect is neutral at every Fermi level, with no level in the gap.", "At a charge of 0, it has 1 Si at 2.17 Å, 2 Cu at 2.30 Å and 1 Zn at 2.39 Å, where Se had 1 Si at 2.30 Å, 2 Cu at 2.42 Å and 1 Zn at 2.47 Å.", "These energies put the crystal 10 meV per atom above its competing phases of other formulas, which is within the functional's error, so it is taken as level with them, which narrows the chemical potentials' range or fixes them.", "Where this defect's charge is −2, an atom has left its site, or a carrier lies some way off, so the defect has no clear centre. The size correction's point charge is then put at whichever of several places, among the defect's parts, makes the correction largest. One point charge describes so extended a defect only roughly, so that energy and its levels are less sure.", "Any figure here that rests on the energy at a charge of −2 may be only rough. The size correction takes the defect for one point charge, which fits at least one of its states there poorly.", "At a charge of −2 another of the defect's structures may be lower than the one that was picked from the search in PBEsol, so that state's energy may be some tenths of an eV too high."], "on_the_method": {"known_error": "This sort of defect wasn't checked systematically, but donors' levels deeper than 0.1 eV were 0.4 eV from measured ones on average, and anion vacancies' 0.6 eV; formation energies were 0.5 eV off for Schottky and Frenkel pairs, nearly all in halides, and a like calculation of neutral oxygen vacancies was 0.8 eV off."}}, "run_times": {"this_property": ["Our DFT code, r²SCAN single point (8 atoms, 60 k-points): 18 s on 4 vCPUs (AMD EPYC 7R13).", "Our DFT code, HSE06 single point with band energies (8 atoms, 5×5×5 k-mesh, bands at 2 k-points): 68 s on 16 vCPUs (AMD EPYC).", "Our DFT code, r²SCAN single point with band energies (8 atoms, 128 k-points, bands at 4 k-points): 18 s on 4 vCPUs (Intel Xeon 6975P-C).", "Our DFT code, r²SCAN DFPT Γ-point phonons, permittivity and Born charges with their ground state (8 atoms, 128 k-points, further k-points of its own for the field's response): 6 s on one H100 GPU.", "pydefect, finite-size charge corrections, 14 runs: 2 to 3 s each on 4 vCPUs (Intel Xeon), summing to 31 s.", "Its runs, timed or not, include those on the perfect crystal, and any on an element, but not those behind its hull of competing phases."]}}